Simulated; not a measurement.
{"formula": "C14H16BrNO4", "space_group": "P2_1", "property": "spin–orbit splittings at the band edges", "method": {"name": "r²SCAN with spin–orbit coupling", "program": "dft", "known_error": "In our tests on 11 semiconductors with no atom heavier than tellurium, r²SCAN's split-off energies were typically 5% under the measured ones (in Carrier and Wei, arXiv:cond-mat/0403409), while its gaps are usually too narrow, and its spin splittings have had only one test against measurement (Sakano et al., arXiv:1205.3005)."}, "notes": ["The bands, and so the gap, were made self-consistent with spin–orbit coupling, with no atom moved.", "Coordinates of k are in the reciprocal axes of the conventional cell.", "The remaining notes are on the crystal's structure and ground state.", "In a crystal of molecules, the gap in r²SCAN+rVV10 was typically 35 to 45% narrower than by G₀W₀ in our tests."], "caution": "The crystal's structure or ground state is in some doubt; see the notes after the results.", "values": {"r²SCAN_gap_without_the_coupling_eV": 2.75, "r²SCAN_gap_with_the_coupling_eV": 2.74, "valence_top_at": "zone-boundary point k = (0.5, 0, −0.5)", "conduction_bottom_at": "zone-boundary point k = (0.5, 0, −0.5)", "valence_spin_splitting_meV": 0, "valence_spin_splitting_coefficient_α_eV_Å": "under 0.05", "conduction_spin_splitting_meV": 0, "conduction_spin_splitting_coefficient_α_eV_Å": "under 0.05"}, "structure": {"cell": {"a": 8.734, "b": 6.145, "c": 13.705, "beta": 110.5}, "sites": [["C", "2a", 0.0666, 0.083, 0.2891], ["C", "2a", 0.1185, 0.9025, 0.2483], ["C", "2a", 0.1368, 0.1303, 0.3943], ["C", "2a", 0.2417, 0.7714, 0.3142], ["C", "2a", 0.1944, 0.9043, 0.9466], ["C", "2a", 0.2588, 1, 0.4608], ["C", "2a", 0.2261, 0.2164, 0.0574], ["C", "2a", 0.2483, 0.4951, 0.186], ["C", "2a", 0.3115, 0.8208, 0.4202], ["C", "2a", 0.3047, 0.2298, 0.755], ["C", "2a", 0.3082, 0.2997, 0.1633], ["C", "2a", 0.3316, 0.7681, 0.9362], ["C", "2a", 0.3587, 0.4177, 0.7044], ["C", "2a", 0.4403, 0.1907, 0.2452], ["H", "2a", 0.0284, 0.6867, 0.7614], ["H", "2a", 0.0613, 0.8671, 0.1661], ["H", "2a", 0.0903, 0.8038, 0.9447], ["H", "2a", 0.1527, 0.5772, 0.124], ["H", "2a", 0.1531, 1.0302, 0.887], ["H", "2a", 0.1953, 0.1552, 0.6996], ["H", "2a", 0.3097, 0.0324, 0.5436], ["H", "2a", 0.2639, 0.542, 0.6757], ["H", "2a", 0.2756, 0.2861, 0.8221], ["H", "2a", 0.2916, 0.6824, 0.8618], ["H", "2a", 0.3703, 0.6462, 0.9979], ["H", "2a", 0.4042, 0.7157, 0.4723], ["H", "2a", 0.3876, 0.4938, 0.3342], ["H", "2a", 0.3942, 0.3686, 0.6387], ["H", "2a", 0.4004, 0.1064, 0.7813], ["H", "2a", 0.4363, 0.8694, 0.9404], ["O", "2a", 0.1364, 0.327, -0.0143], ["O", "2a", 0.255, 1.0053, 0.048], ["O", "2a", 0.4989, 0.513, 0.7835], ["O", "2a", 0.5012, 0.7608, 0.6648], ["N", "2a", 0.2992, 0.5848, 0.2802], ["Br", "2a", 0.0597, 0.3739, 0.4488]], "relaxed_in": "r²SCAN+rVV10", "starting_structure": "a measured one from the Crystallography Open Database"}, "ground_state": {"method": "r²SCAN+rVV10", "program": "dft", "energy_above_hull_meV_per_atom": 221, "magnetic_order": "none"}, "notes_on_the_results": {"notes": ["Without the coupling, neither edge is a threefold level that lies clear of the other bands, so no split-off energy is given.", "Spins at the valence edge: the band's two branches lie within 1 meV of each other. Near the zone-boundary point k = (0.5, 0, −0.5) they have no splitting that is linear in k, or one with a coefficient under 0.05 eV Å. The fit gives about 0.010, which is too small to be resolved here.", "Spins at the conduction edge: the band's two branches lie within 1 meV of each other. Near the zone-boundary point k = (0.5, 0, −0.5) they have no splitting that is linear in k, or one with a coefficient under 0.05 eV Å.", "The remaining notes are on the crystal's structure and ground state.", "The crystal's relaxation moved far from the starting structure.", "Its volume ends 9% smaller than in the measured structure from which it began. The calculation leaves out thermal and zero-point expansion."]}, "run_times": {"this_property": ["r²SCAN single point, 2 runs (72 atoms): 11 s (18 k-points) and 29 s (60 k-points) on 16 vCPUs (Intel Xeon).", "r²SCAN single point with band energies, 2 runs (72 atoms, 18 k-points): 21 s (bands at 26 k-points) and 37 s (bands at 67 k-points) on 16 vCPUs (Intel Xeon).", "r²SCAN+SOC single point with band energies (72 atoms, 18 k-points, with a search for the band edges over many further k-points): 4.7 min on 16 vCPUs (Intel Xeon).", "Together these used 1.7 vCPU-hours."]}}